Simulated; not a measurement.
{"material": "amorphous Si₆₄B₂₆La₁₀ oxide", "family": "silicate glasses and oxynitrides", "design": {"base": "Si", "second": "La", "second_percent": 10, "third": "B", "third_percent": 26, "fourth": null, "fourth_percent": 0, "nitrogen": 0}, "nominal_atomic_percent": {"B": 9.22, "La": 3.55, "O": 64.54, "Si": 22.7}, "method": "One cell of this glass, which learned potentials quenched from the melt and DFT then relaxed. One cell's values scatter about the glass's. Springs kept the hot anions from pairing. So fast a quench leaves more disorder than a real glass has, and the composition may really crystallise or unmix. VASP then calculated the cells in r²SCAN+rVV10 at one k-point, without spin. A cell counts as relaxed if no force is over 0.15 eV/Å. A learned potential proposes how the ions follow a strain or a field, and directions in which it slides are pinned. That can leave one cell's modulus a fifth too high. The moduli are Voigt's averages, an upper bound. Neighbours are counted within 1.32 times the cation's usual distance to its three nearest anions, and their means are over the cations. The mean bond length averages each kind of bond's median. The formation energy is from the elements' crystals and molecules, whose runs had their own cutoff and k-meshes, with no correction. The electrons' responses are plain r²SCAN's. The spectrum is of independent electrons on a finer mesh, with the empty bands raised by HSE06's shift. Tauc's line is fitted where α is 30,000 to 200,000 per cm, and no gap is given where it ends well below the cells' lowest transitions. The index is at 633 nm, from ε∞ in a finite field, with that spectrum's dispersion.", "check_against_measurements": {"summary": "Against measurements on dense films and bulk glasses of oxides and oxynitrides, this method's mean error, and its root-mean-square error in a change, were: density 1% low and 5% (45 cases); Young's modulus 18% low and 21% (29 cases); index 1% high and 3% (34 cases); dielectric constant κ 3% low and 37% (76 cases); Tauc gap 13% low and 23% (31 cases, and 1 with no value). Over amorphous materials of all sorts, they were 1% high and 2% for 50 bond lengths, and 1% high and 13% for 53 coordination numbers. No formation energy or thermal conductivity was compared.", "properties": {"density": {"bar": "met", "least_change_taken_as_resolved": "12%"}, "Young's modulus": {"bar": "missed, with an error in a change of 21% (23% among films), against a bar of 11% and 64% for predicting no change", "least_change_taken_as_resolved": "26%"}, "refractive index": {"bar": "missed, with an error in a change of 4.1% among films, against a bar of 3.5% and 19% for predicting no change", "least_change_taken_as_resolved": "7%"}, "dielectric constant κ": {"bar": "missed, with an error in a change of 37% (45% among films), against a bar of 15% and 90% for predicting no change", "least_change_taken_as_resolved": "45%"}, "Tauc gap": {"bar": "missed, with an error in a change of 23%, against a bar of 9% and 39% for predicting no change", "least_change_taken_as_resolved": "26%"}, "mean bond length": {"bar": "missed, with an error in a change of 2.7% among films, against a bar of 2% and 22% for predicting no change", "least_change_taken_as_resolved": "4%"}, "mean coordination number": {"bar": "missed, with an error in a change of 13% (15% among films), against a bar of 10% and 69% for predicting no change", "least_change_taken_as_resolved": "17%"}}}, "atoms_in_the_cell": {"B": 9, "La": 3, "O": 64, "Si": 23}, "density_g_per_cm3": 2.572, "youngs_modulus_gpa": 45.134, "mean_coordination": 3.914, "mean_bond_length_angstrom": 1.687, "formation_energy_ev_per_atom": -2.937, "static_dielectric_constant": 5.514, "refractive_index": 1.522, "tauc_gap_ev": 6.497, "bulk_modulus_gpa": 26.454, "shear_modulus_gpa": 18.564, "electronic_dielectric_constant": 2.292, "hse06_gap_between_levels_at_gamma_ev": 6.173, "failures": [], "structure_from_the_learned_potential": {"cubic_cell_side_angstrom": 11.258, "positions_angstrom": {"B": [[1.961, 0.618, 11.099], [8.279, 1.302, 0.482], [8.416, 2.264, 6.668], [0.488, 4.867, 9.173], [7.092, 10.866, 2.095], [10.627, 8.236, 7.057], [6.079, 4.835, 0.678], [5.831, 9.539, 6.975], [0.933, 9.578, 10.939]], "La": [[2.584, 6.855, 0.014], [4.982, 6.462, 3.271], [7.381, 2.913, 3.415]], "O": [[11.21, 8.112, 8.273], [3.4, 1.784, 5.272], [10.989, 8.202, 3.153], [2.574, 7.519, 7.967], [4.888, 1.446, 7.484], [2.316, 2.076, 7.667], [4.776, 8.726, 7.284], [1.461, 1.583, 3.497], [6.879, 9.715, 1.393], [2.784, 1.325, 0.683], [0.704, 3.498, 9.24], [1.711, 9.89, 7.452], [7.942, 2.559, 0.101], [3.966, 3.818, 6.646], [9.569, 9.499, 1.157], [1.256, 10.685, 4.951], [2.752, 10.743, 2.79], [10.004, 5.964, 2.236], [4.692, 10.816, 1.121], [4.623, 8.019, 1.104], [2.637, 3.898, 3.73], [5.677, 9.386, 10.373], [5.968, 10.115, 5.754], [2.767, 8.509, 5.493], [0.11, 10.675, 2.573], [8.673, 5.1, 6.675], [9.3, 0.612, 11.196], [8.271, 9.837, 10.033], [4.23, 5.281, 8.815], [5.768, 8.444, 3.722], [10.962, 9.983, 10.301], [4.065, 1.74, 2.8], [7.516, 1.884, 7.661], [6.754, 9.777, 7.937], [0.749, 8.613, 0.813], [6.809, 10.955, 3.431], [9.499, 6.776, 4.68], [8.091, 2.187, 5.379], [9.391, 3.412, 2.61], [2.707, 6.0, 2.235], [0.134, 8.51, 5.931], [6.206, 5.064, 7.243], [0.658, 4.241, 1.895], [4.137, 6.367, 6.25], [9.618, 2.809, 7.138], [9.292, 8.141, 6.926], [8.182, 9.128, 4.663], [0.699, 5.832, 3.975], [10.771, 5.184, 8.23], [1.183, 5.738, 9.929], [7.533, 0.813, 1.56], [7.215, 4.985, 11.184], [1.685, 10.638, 0.244], [3.219, 3.153, 9.911], [6.389, 0.517, 9.546], [1.499, 1.136, 9.94], [7.186, 7.069, 5.864], [4.844, 4.734, 11.255], [9.854, 4.369, 0.181], [8.597, 4.094, 9.174], [5.769, 3.074, 9.326], [6.079, 4.826, 2.017], [1.824, 8.849, 10.005], [6.699, 4.841, 4.656]], "Si": [[6.643, 9.612, 4.371], [1.471, 8.623, 8.465], [6.164, 1.728, 8.477], [8.581, 7.816, 5.511], [10.622, 6.683, 3.541], [10.276, 4.423, 1.753], [1.665, 4.981, 2.948], [5.399, 9.378, 0.729], [9.482, 4.278, 7.821], [4.617, 5.144, 7.24], [3.595, 0.486, 1.816], [1.927, 2.488, 9.188], [2.892, 2.297, 3.827], [4.558, 4.018, 9.822], [1.347, 11.22, 3.436], [3.654, 2.238, 6.79], [10.973, 9.227, 1.928], [9.527, 10.261, 10.959], [1.468, 9.436, 5.898], [3.58, 7.823, 6.729], [8.432, 4.0, 10.755], [6.783, 10.186, 9.496], [7.23, 5.439, 6.051]]}}, "structure_relaxed_by_dft": {"cubic_cell_side_angstrom": 11.214, "positions_angstrom": {"B": [[1.998, 0.603, 11.059], [8.282, 1.315, 0.436], [8.377, 2.242, 6.66], [0.489, 4.872, 9.122], [7.08, 10.86, 2.07], [10.536, 8.193, 7.064], [6.052, 4.85, 0.663], [5.764, 9.54, 6.936], [0.993, 9.512, 10.896]], "La": [[2.607, 6.791, 0.046], [5.002, 6.46, 3.295], [7.349, 2.853, 3.404]], "O": [[11.14, 8.05, 8.269], [3.361, 1.72, 5.278], [10.972, 8.166, 3.15], [2.535, 7.431, 7.874], [4.835, 1.408, 7.51], [2.27, 2.102, 7.656], [4.725, 8.693, 7.206], [1.449, 1.584, 3.469], [6.895, 9.69, 1.391], [2.811, 1.319, 0.696], [0.644, 3.494, 9.256], [1.69, 9.819, 7.434], [7.942, 2.557, 0.015], [3.98, 3.772, 6.599], [9.55, 9.428, 1.127], [1.208, 10.646, 4.936], [2.754, 10.694, 2.81], [9.957, 5.929, 2.248], [4.699, 10.748, 1.14], [4.659, 7.945, 1.118], [2.631, 3.878, 3.767], [5.685, 9.317, 10.341], [5.893, 10.175, 5.737], [2.705, 8.461, 5.43], [0.118, 10.638, 2.526], [8.653, 5.064, 6.587], [9.304, 0.603, 11.135], [8.278, 9.793, 9.956], [4.189, 5.269, 8.753], [5.711, 8.49, 3.722], [10.981, 9.944, 10.263], [4.076, 1.731, 2.821], [7.46, 1.901, 7.651], [6.697, 9.742, 7.897], [0.787, 8.554, 0.818], [6.777, 10.983, 3.405], [9.426, 6.788, 4.655], [8.06, 2.141, 5.367], [9.353, 3.356, 2.556], [2.717, 5.983, 2.281], [0.07, 8.485, 5.928], [6.192, 5.044, 7.222], [0.676, 4.237, 1.899], [4.13, 6.325, 6.168], [9.59, 2.778, 7.126], [9.197, 8.089, 6.936], [8.116, 9.157, 4.692], [0.684, 5.797, 4.006], [10.771, 5.175, 8.125], [1.195, 5.741, 9.867], [7.519, 0.841, 1.514], [7.182, 4.985, 11.12], [1.786, 10.554, 0.221], [3.168, 3.172, 9.897], [6.376, 0.504, 9.545], [1.482, 1.132, 9.929], [7.115, 7.036, 5.805], [4.805, 4.783, 11.199], [9.833, 4.385, 0.165], [8.575, 4.159, 9.105], [5.721, 3.064, 9.325], [6.052, 4.804, 2.003], [1.86, 8.751, 9.959], [6.638, 4.789, 4.632]], "Si": [[6.585, 9.657, 4.369], [1.461, 8.53, 8.43], [6.123, 1.715, 8.483], [8.506, 7.816, 5.498], [10.575, 6.657, 3.55], [10.245, 4.397, 1.74], [1.667, 4.96, 2.982], [5.418, 9.318, 0.742], [9.467, 4.274, 7.754], [4.602, 5.116, 7.187], [3.61, 0.471, 1.834], [1.875, 2.494, 9.181], [2.882, 2.275, 3.837], [4.511, 4.026, 9.787], [1.332, 11.178, 3.424], [3.618, 2.204, 6.787], [10.949, 9.175, 1.913], [9.529, 10.21, 10.894], [1.418, 9.392, 5.874], [3.543, 7.774, 6.649], [8.414, 4.022, 10.682], [6.776, 10.13, 9.456], [7.195, 5.409, 6.009]]}}, "run_times": ["melt and quench on the learned potential PET-MAD-S 1.6 (with VASP's single points, to correct its pressure), 6 runs (96 to 104 atoms): 2,774 to 7,612 s each on 4 vCPUs (AMD EPYC, Intel Xeon).", "r²SCAN+rVV10 relaxation in VASP, 6 runs (96 to 104 atoms): 326 to 868 s each on 16 vCPUs (AMD EPYC, Intel Xeon).", "r²SCAN response to a field in VASP, 4 runs (99 to 104 atoms): 1,228 to 2,639 s each on 16 vCPUs (AMD EPYC, Intel Xeon).", "r²SCAN+rVV10 force constants in VASP, 4 runs (99 to 104 atoms): 449 to 917 s each on 16 vCPUs (AMD EPYC, Intel Xeon).", "r²SCAN+rVV10 elastic constants in VASP, 6 runs (96 to 104 atoms): 821 to 1,346 s each on 16 vCPUs (AMD EPYC, Intel Xeon).", "HSE06 levels in VASP, 4 runs (99 to 104 atoms): 181 to 268 s each on 16 vCPUs (AMD EPYC, Intel Xeon).", "r²SCAN optical spectrum in VASP, 4 runs (99 to 104 atoms): 671 to 1,285 s each on 16 vCPUs (AMD EPYC)."]}